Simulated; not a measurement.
{"formula": "V5Si3", "space_group": "I4/mcm", "property": "shifts of the vibrations at Γ with pressure", "method": {"name": "harmonic modes at Γ, from force constants by perturbation theory in r²SCAN, in cells with 2% less and more volume, with the shape and atoms relaxed", "program": "The DFT code, with our own scripts for the modes and their slopes", "known_error": "In our only test on a metal, Sb, the slope was nearly twice the measured one, while in 14 insulators without moments, half of 62 measured slopes, all under 10 cm⁻¹ per GPa, were met within 0.4."}, "notes": ["A Grüneisen parameter is −d ln ν/d ln V, and a slope is that times the frequency over the bulk modulus, both at zero pressure and 0 K.", "In our tests, two codes' Grüneisen parameters differed by up to 0.15 for lines above 170 cm⁻¹, and mostly by up to 0.4 for those from 90 to 150, and none under 90 was compared. For a line near 90 cm⁻¹ that pressure softens fast, they were −5.9 and −4.4.", "In our tests on 20 non-magnetic metals in r²SCAN, 1.5 times the k-points along each axis changed the highest line's Grüneisen parameter by 3% or less in 18, and by 10 and 14% in the other two.", "The k-points can move a metal's low modes far: in our tests a denser mesh raised one by half in one metal, and made a large imaginary one real in another."], "caution": "Some of these results are doubtful; see the notes after them.", "structure": {"cell": {"a": 9.351, "c": 4.697}, "sites": [["V", "4b", 0, 0.5, 0.25], ["V", "16k", 0.0745, 0.2246, 0], ["Si", "4a", 0, 0, 0.25], ["Si", "8h", 0.1659, 0.6659, 0]], "relaxed_in": "r²SCAN", "starting_structure": "a measured one from the Crystallography Open Database"}, "values": {"highest_mode_slope_cm-1_per_GPa": 4.9, "highest_mode_gruneisen_parameter": 1.83, "least_gruneisen_parameter_of_modes_from_50_cm-1": 0.7, "modes": [{"frequency_cm-1": 126, "symmetry": "Eg", "allowed_in": "Raman", "gruneisen_parameter": 0.7, "slope_cm-1_per_GPa": 0.4, "kinetic_energy_and_motion": "V 63%, Si 37%"}, {"frequency_cm-1": 165, "symmetry": "B1g", "allowed_in": "Raman", "gruneisen_parameter": 1.0, "slope_cm-1_per_GPa": 0.8, "kinetic_energy_and_motion": "V 76%, Si 24%"}, {"frequency_cm-1": 186, "symmetry": "Eu", "allowed_in": "infrared", "gruneisen_parameter": 1.39, "slope_cm-1_per_GPa": 1.2, "kinetic_energy_and_motion": "V 75%, Si 25%"}, {"frequency_cm-1": 189, "symmetry": "B1u", "allowed_in": "neither Raman nor infrared", "gruneisen_parameter": 1.78, "slope_cm-1_per_GPa": 1.6, "kinetic_energy_and_motion": "V 68%, Si 32%"}, {"frequency_cm-1": 198, "symmetry": "Eg", "allowed_in": "Raman", "gruneisen_parameter": 1.82, "slope_cm-1_per_GPa": 1.7, "kinetic_energy_and_motion": "V 98%"}, {"frequency_cm-1": 211, "symmetry": "A2u", "allowed_in": "infrared", "gruneisen_parameter": 1.75, "slope_cm-1_per_GPa": 1.8, "kinetic_energy_and_motion": "V 78%, Si 22%"}, {"frequency_cm-1": 227, "symmetry": "A1u", "allowed_in": "neither Raman nor infrared", "gruneisen_parameter": 2.76, "slope_cm-1_per_GPa": 3.0, "kinetic_energy_and_motion": "V 100%"}, {"frequency_cm-1": 230, "symmetry": "A1g", "allowed_in": "Raman", "gruneisen_parameter": 1.21, "slope_cm-1_per_GPa": 1.4, "kinetic_energy_and_motion": "V 78%, Si 22%"}, {"frequency_cm-1": 231, "symmetry": "Eu", "allowed_in": "infrared", "gruneisen_parameter": 1.55, "slope_cm-1_per_GPa": 1.7, "kinetic_energy_and_motion": "V 85%, Si 15%"}, {"frequency_cm-1": 240, "symmetry": "B2u", "allowed_in": "neither Raman nor infrared", "gruneisen_parameter": 1.5, "slope_cm-1_per_GPa": 1.7, "kinetic_energy_and_motion": "V 100%"}, {"frequency_cm-1": 240, "symmetry": "B2g", "allowed_in": "Raman", "gruneisen_parameter": 1.79, "slope_cm-1_per_GPa": 2.1, "kinetic_energy_and_motion": "V 87%"}, {"frequency_cm-1": 250, "symmetry": "Eg", "allowed_in": "Raman", "gruneisen_parameter": 1.79, "slope_cm-1_per_GPa": 2.2, "kinetic_energy_and_motion": "V 69%, Si 31%"}, {"frequency_cm-1": 252, "symmetry": "A2g", "allowed_in": "neither Raman nor infrared", "gruneisen_parameter": 1.35, "slope_cm-1_per_GPa": 1.6, "kinetic_energy_and_motion": "V 94%"}, {"frequency_cm-1": 254, "symmetry": "Eu", "allowed_in": "infrared", "gruneisen_parameter": 1.88, "slope_cm-1_per_GPa": 2.3, "kinetic_energy_and_motion": "V 100%"}, {"frequency_cm-1": 258, "symmetry": "A1g", "allowed_in": "Raman", "gruneisen_parameter": 2.0, "slope_cm-1_per_GPa": 2.5, "kinetic_energy_and_motion": "V 99%"}, {"frequency_cm-1": 259, "symmetry": "A2g", "allowed_in": "neither Raman nor infrared", "gruneisen_parameter": 1.49, "slope_cm-1_per_GPa": 1.9, "kinetic_energy_and_motion": "V 95%"}, {"frequency_cm-1": 260, "symmetry": "B2g", "allowed_in": "Raman", "gruneisen_parameter": 1.71, "slope_cm-1_per_GPa": 2.1, "kinetic_energy_and_motion": "V 100%"}, {"frequency_cm-1": 263, "symmetry": "B1g", "allowed_in": "Raman", "gruneisen_parameter": 1.45, "slope_cm-1_per_GPa": 1.8, "kinetic_energy_and_motion": "V 96%"}, {"frequency_cm-1": 289, "symmetry": "A2u", "allowed_in": "infrared", "gruneisen_parameter": 1.53, "slope_cm-1_per_GPa": 2.1, "kinetic_energy_and_motion": "Si 69%, V 31%; stretches V–Si"}, {"frequency_cm-1": 297, "symmetry": "Eu", "allowed_in": "infrared", "gruneisen_parameter": 1.61, "slope_cm-1_per_GPa": 2.3, "kinetic_energy_and_motion": "V 99%"}, {"frequency_cm-1": 299, "symmetry": "B1u", "allowed_in": "neither Raman nor infrared", "gruneisen_parameter": 2.11, "slope_cm-1_per_GPa": 3.0, "kinetic_energy_and_motion": "Si 68%, V 32%; stretches V–Si"}, {"frequency_cm-1": 311, "symmetry": "B2g", "allowed_in": "Raman", "gruneisen_parameter": 1.83, "slope_cm-1_per_GPa": 2.8, "kinetic_energy_and_motion": "V 79%, Si 21%"}, {"frequency_cm-1": 320, "symmetry": "Eg", "allowed_in": "Raman", "gruneisen_parameter": 1.52, "slope_cm-1_per_GPa": 2.3, "kinetic_energy_and_motion": "V 56%, Si 44%; stretches V–Si"}, {"frequency_cm-1": 327, "symmetry": "A2u", "allowed_in": "infrared", "gruneisen_parameter": 1.26, "slope_cm-1_per_GPa": 2.0, "kinetic_energy_and_motion": "Si 84%, V 16%"}, {"frequency_cm-1": 384, "symmetry": "A2g", "allowed_in": "neither Raman nor infrared", "gruneisen_parameter": 1.3, "slope_cm-1_per_GPa": 2.4, "kinetic_energy_and_motion": "Si 91%; stretches V–Si"}, {"frequency_cm-1": 386, "symmetry": "Eg", "allowed_in": "Raman", "gruneisen_parameter": 1.35, "slope_cm-1_per_GPa": 2.5, "kinetic_energy_and_motion": "Si 86%; stretches V–Si"}, {"frequency_cm-1": 408, "symmetry": "Eu", "allowed_in": "infrared", "gruneisen_parameter": 1.39, "slope_cm-1_per_GPa": 2.7, "kinetic_energy_and_motion": "Si 83%, V 17%; stretches V–Si"}, {"frequency_cm-1": 420, "symmetry": "Eu", "allowed_in": "infrared", "gruneisen_parameter": 1.48, "slope_cm-1_per_GPa": 3.0, "kinetic_energy_and_motion": "Si 77%, V 23%; stretches V–Si"}, {"frequency_cm-1": 432, "symmetry": "B2g", "allowed_in": "Raman", "gruneisen_parameter": 1.62, "slope_cm-1_per_GPa": 3.4, "kinetic_energy_and_motion": "Si 66%, V 34%; stretches V–Si"}, {"frequency_cm-1": 437, "symmetry": "B1g", "allowed_in": "Raman", "gruneisen_parameter": 1.47, "slope_cm-1_per_GPa": 3.1, "kinetic_energy_and_motion": "Si 72%, V 28%; stretches V–Si"}, {"frequency_cm-1": 439, "symmetry": "A1g", "allowed_in": "Raman", "gruneisen_parameter": 1.55, "slope_cm-1_per_GPa": 3.3, "kinetic_energy_and_motion": "Si 77%, V 23%; stretches V–Si"}, {"frequency_cm-1": 451, "symmetry": "Eu", "allowed_in": "infrared", "gruneisen_parameter": 1.48, "slope_cm-1_per_GPa": 3.2, "kinetic_energy_and_motion": "Si 73%, V 27%; stretches V–Si"}, {"frequency_cm-1": 554, "symmetry": "A2g", "allowed_in": "neither Raman nor infrared", "gruneisen_parameter": 1.83, "slope_cm-1_per_GPa": 4.9, "kinetic_energy_and_motion": "Si 98%; stretches Si–Si and V–Si"}], "bulk_modulus_GPa": 207, "percent_change_of_axes_for_1_percent_of_volume": {"a": 0.31, "c": 0.37}}, "ground_state": {"method": "r²SCAN", "program": "dft", "energy_above_hull_meV_per_atom": 0, "magnetic_order": "none"}, "notes_on_the_results": {"notes": ["If it's really a metal, free electrons largely hide the infrared lines.", "A separate calculation of its harmonic spectrum, by frozen waves, found no imaginary mode at its own wavevectors."]}, "run_times": {"this_property": ["r²SCAN relaxation in a fixed cell, 2 runs (16 atoms, 648 k-points): 76 s (3 steps) and 86 s (4 steps) on 4 vCPUs (Intel Xeon 6975P-C).", "r²SCAN relaxation in a fixed cell, 3 runs (16 atoms, 648 k-points): from 15 s (1 step) to 74 s (3 steps) on 16 vCPUs, summing to 1.8 min.", "r²SCAN DFPT Γ-point phonons with their ground state, 3 runs (16 atoms, 648 k-points): 37 to 41 min each on 16 vCPUs (AMD EPYC), summing to 2.0 h.", "Together these used 32 vCPU-hours."]}}